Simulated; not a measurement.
{"material": "Be₅Au on Si(111)", "family": "metallic compounds on silicon and germanium", "design": {"semiconductor": "Si", "face": "(111)", "contact": "Be5Au"}, "name": "Be₅Au on Si(111)", "semiconductor": "Si", "semiconductor_face": "(111)", "contact": "Be5Au", "contact_structure": "relaxed from COD 1510596", "contact_space_group": "F-43m", "spin": "none, so any magnetic order is left out", "terminating_element": null, "segregated_element": null, "method": "Periodic cells of alternating semiconductor and contact, each with two interfaces and its own orientation of the contact, which takes the strain. The learned potential PET-MAD chose each cell's endings and arrangement. Our DFT code then relaxed all but the semiconductor's middle in r²SCAN (PAW, 480 eV). A barrier joins r²SCAN's Fermi level to the bulk's HSE06 band edges through the electrostatic potential in that middle, with spin–orbit coupling in the valence edge. It and the interface energy are means of the cell's two interfaces. The interface energy is against the bulk semiconductor and the strained contact, whose strain energy is the learned potential's, at the chemical potentials given, which are in the middle of any range that is left free, and against the pure element for any added atoms. That with no reservoir has each cell at the potentials that favour it least, of those that the two crystals allow. A relaxation has settled once its forces are under 0.12 eV/Å and the next step promises under 0.03 eV, or once they are under 0.35 eV/Å and two steps have gained under 0.03 eV.", "check_against_measurements": {"summary": "This method failed its comparison with measurements on such contacts. Against published barriers of 12 compound contacts on Si and Ge, half of them sputtered nitrides and most with one reading, it was 0.30 eV off (root mean square). The difference between two contacts was 0.36 eV off, which is worse than the 0.26 eV of predicting none, and had the right sign in only 7 of 18 pairs that differ by 0.2 eV or more. Three of the nitrides, including the worst miss, had an amorphous layer at the interface, which the calculation lacks, but it fails without them too. SiGe and interface energies are unchecked. So these values are this method's, and aren't known to be a real contact's.", "properties": {}}, "notes": ["with one cell, the barrier is that of the arrangement found, and another search could give a different one", "every interface is clean and at 0 K; the search lets the outer 3 to 4 Å of each crystal mix, which for a reactive metal can take up most or all of the contact, as that may be only 11 Å thick", "the search is short and can miss the lowest arrangement, and the barriers have no image lowering or band bending", "the k-mesh is shifted to leave out the zone's centre, so states at a band's very edge aren't sampled; a negative barrier means that the Fermi level lies in the band, and its size is rough", "VASP supplied the band edges' small steps from the k-mesh to the true extrema, and the spin–orbit shift"], "electron_barrier_eV": 0.67, "hole_barrier_eV": 0.45, "hse06_band_gap_eV": 1.12, "interface_energy_J_per_m2": 0.69, "interface_energy_with_no_reservoir_J_per_m2": 0.86, "values_are": "means over the cells", "cells_without_a_result": 0, "barrier_standard_error_eV": 0.14, "barrier_standard_error_is": "from the 0.14 eV by which such a contact's cells usually scatter", "chemical_potentials_against_the_elements_eV": {"Si": 0.0, "Be": -0.05, "Au": -0.27}, "cells": [{"contact_face": "(111)", "contact_strains_percent": [3.0, 3.0], "area_angstrom2": 51.3, "formula": "Au14Be50Si63", "electron_barrier_eV": 0.67, "hole_barrier_eV": 0.45, "interface_energy_J_per_m2": 0.69, "k_mesh": [4, 4, 1], "largest_force_eV_per_angstrom": 0.064, "relaxation_settled": true, "thickest_mixed_layer_angstrom": 0.0, "contact_atoms": 64, "contact_atoms_over_3.6_angstrom_from_the_semiconductors": 50, "structure_from_the_learned_potential": {"lattice_angstrom": [[7.693, 0.0, 0.0], [-3.846, 6.662, 0.0], [-3.176, -0.976, 37.988]], "species": ["Be", "Be", "Be", "Be", "Be", "Be", "Be", "Be", "Be", "Be", "Be", "Be", "Be", "Be", "Be", "Au", "Au", "Au", "Au", "Si", "Si", "Si", "Si", "Si", "Si", "Si", "Si", "Si", "Si", "Si", "Si", "Si", "Si", "Si", "Si", "Si", "Si", "Si", "Si", "Si", "Si", "Si", "Si", "Si", "Si", "Si", "Si", "Si", "Si", "Si", "Si", "Si", "Si", "Si", "Si", "Si", "Si", "Si", "Si", "Si", "Si", "Si", "Si", "Si", "Si", "Si", "Si", "Si", "Si", "Si", "Si", "Si", "Si", "Si", "Si", "Si", "Si", "Si", "Si", "Si", "Si", "Si", "Au", "Be", "Be", "Be", "Be", "Be", "Au", "Au", "Au", "Be", "Be", "Be", "Be", "Be", "Be", "Be", "Be", "Be", "Be", "Be", "Be", "Be", "Be", "Be", "Au", "Au", "Au", "Be", "Be", "Be", "Be", "Be", "Be", "Be", "Be", "Be", "Be", "Be", "Be", "Be", "Be", "Be", "Au", "Au", "Au"], "cartesian_positions_angstrom": [[0.024, 2.211, -15.523], [1.924, 5.556, -15.524], [3.871, 2.235, -15.525], [3.862, 4.422, -15.501], [0.036, 4.454, -15.5], [1.92, 1.127, -15.499], [0.039, 6.653, -15.494], [5.763, 3.322, -15.493], [0.015, 0.028, -15.495], [-1.899, 5.55, -14.291], [5.79, 1.112, -14.287], [1.943, 3.334, -14.261], [0.649, 1.161, -13.575], [0.706, 5.541, -13.577], [4.465, 3.302, -13.577], [3.222, 1.134, -13.493], [-0.611, 3.325, -13.49], [3.203, 5.545, -13.493], [-1.919, 5.561, -11.865], [0.05, 2.233, -11.335], [1.919, 5.515, -11.338], [3.833, 2.253, -11.332], [-1.909, 3.381, -10.685], [-0.027, 6.645, -10.683], [-3.808, 6.646, -10.678], [1.935, 3.333, -10.48], [-1.922, 3.352, -8.287], [-0.006, 6.651, -8.286], [-3.822, 6.661, -8.283], [1.929, 3.333, -8.16], [5.775, 1.114, -7.502], [1.934, 1.097, -7.453], [-0.009, 4.448, -7.453], [3.864, 4.454, -7.453], [1.923, 1.11, -5.104], [0.0, 4.442, -5.104], [5.77, 1.11, -5.104], [3.846, 4.442, -5.104], [3.846, 2.221, -4.318], [1.923, 5.552, -4.318], [0.0, 2.221, -4.318], [-1.923, 5.552, -4.318], [3.846, 2.221, -1.963], [1.923, 5.552, -1.963], [0.0, 2.221, -1.963], [-1.923, 5.552, -1.963], [-1.923, 3.331, -1.178], [-3.846, 6.662, -1.178], [1.923, 3.331, -1.178], [0.0, 6.662, -1.178], [-1.923, 3.331, 1.178], [-3.846, 6.662, 1.178], [1.923, 3.331, 1.178], [0.0, 6.662, 1.178], [0.0, 4.442, 1.963], [1.923, 1.11, 1.963], [3.846, 4.442, 1.963], [5.77, 1.11, 1.963], [0.0, 4.442, 4.318], [1.923, 1.11, 4.318], [3.846, 4.442, 4.318], [5.77, 1.11, 4.318], [1.923, 5.552, 5.104], [3.846, 2.221, 5.104], [-1.923, 5.552, 5.104], [0.0, 2.221, 5.104], [-1.928, 5.536, 7.451], [1.909, 5.549, 7.465], [0.001, 2.227, 7.465], [3.838, 2.222, 7.47], [-3.845, 6.658, 8.205], [-0.024, 6.66, 8.248], [5.765, 3.324, 8.269], [1.923, 3.333, 8.282], [3.844, 6.654, 10.537], [-0.075, 6.654, 10.621], [5.742, 3.299, 10.664], [1.938, 3.339, 10.671], [5.746, 1.008, 11.358], [3.857, 4.499, 11.48], [1.858, 1.111, 11.484], [-0.008, 4.435, 11.478], [-1.214, 2.379, 13.342], [2.746, 4.586, 13.543], [2.549, 0.244, 13.543], [5.264, 0.237, 13.595], [1.358, 2.166, 13.6], [5.006, 4.538, 13.612], [0.156, 4.789, 13.959], [3.792, 2.356, 14.428], [0.09, 0.056, 14.484], [1.93, 3.493, 15.428], [3.893, 0.144, 15.434], [-1.834, 5.667, 15.439], [1.966, 5.69, 15.446], [-1.894, 3.459, 15.47], [0.04, 2.348, 15.472], [5.813, 1.251, 15.52], [1.959, 1.236, 15.53], [3.884, 4.558, 15.532], [0.034, 0.183, 16.921], [3.954, 2.355, 16.89], [0.068, 4.595, 16.665], [2.561, 4.579, 17.242], [2.637, 0.101, 17.239], [-1.228, 2.383, 17.233], [1.336, 2.359, 17.682], [-2.522, 4.587, 17.68], [5.164, 0.121, 17.693], [-0.59, 1.248, 18.978], [3.248, 3.465, 18.979], [-0.594, 5.682, 18.988], [3.244, 5.696, 18.981], [3.262, 1.248, 18.975], [-0.592, 3.472, 18.987], [1.324, 0.132, 18.976], [5.17, 2.367, 18.979], [1.322, 4.574, 18.994], [1.344, 2.366, 20.35], [-2.514, 4.583, 20.349], [5.189, 0.134, 20.358], [0.044, 0.135, 20.721], [3.888, 2.361, 20.72], [0.045, 4.578, 20.718], [2.612, 4.578, 21.197], [2.609, 0.139, 21.163], [-1.238, 2.356, 21.157]]}, "structure_relaxed_in_r2scan": {"lattice_angstrom": [[7.693, 0.0, 0.0], [-3.846, 6.662, 0.0], [-3.188, -0.995, 38.012]], "species": ["Be", "Be", "Be", "Be", "Be", "Be", "Be", "Be", "Be", "Be", "Be", "Be", "Be", "Be", "Be", "Au", "Au", "Au", "Au", "Si", "Si", "Si", "Si", "Si", "Si", "Si", "Si", "Si", "Si", "Si", "Si", "Si", "Si", "Si", "Si", "Si", "Si", "Si", "Si", "Si", "Si", "Si", "Si", "Si", "Si", "Si", "Si", "Si", "Si", "Si", "Si", "Si", "Si", "Si", "Si", "Si", "Si", "Si", "Si", "Si", "Si", "Si", "Si", "Si", "Si", "Si", "Si", "Si", "Si", "Si", "Si", "Si", "Si", "Si", "Si", "Si", "Si", "Si", "Si", "Si", "Si", "Si", "Au", "Be", "Be", "Be", "Be", "Be", "Au", "Au", "Au", "Be", "Be", "Be", "Be", "Be", "Be", "Be", "Be", "Be", "Be", "Be", "Be", "Be", "Be", "Be", "Au", "Au", "Au", "Be", "Be", "Be", "Be", "Be", "Be", "Be", "Be", "Be", "Be", "Be", "Be", "Be", "Be", "Be", "Au", "Au", "Au"], "cartesian_positions_angstrom": [[0.036, 2.221, -15.536], [1.925, 5.561, -15.542], [3.884, 2.246, -15.533], [3.86, 4.422, -15.524], [0.052, 4.46, -15.524], [1.93, 1.141, -15.51], [0.048, 6.672, -15.502], [5.778, 3.317, -15.513], [0.007, 0.04, -15.511], [-1.908, 5.567, -14.261], [5.798, 1.105, -14.287], [1.918, 3.336, -14.316], [0.651, 1.181, -13.602], [0.723, 5.544, -13.602], [4.496, 3.331, -13.58], [3.23, 1.159, -13.516], [-0.591, 3.328, -13.53], [3.2, 5.544, -13.53], [-1.953, 5.503, -11.885], [0.029, 2.237, -11.342], [1.938, 5.53, -11.35], [3.817, 2.22, -11.328], [-1.908, 3.33, -10.619], [-0.038, 6.607, -10.661], [-3.812, 6.648, -10.65], [1.929, 3.335, -10.504], [-1.942, 3.353, -8.258], [-0.02, 6.633, -8.28], [-3.812, 6.66, -8.277], [1.924, 3.332, -8.185], [5.769, 1.102, -7.514], [1.935, 1.103, -7.448], [-0.013, 4.434, -7.445], [3.846, 4.457, -7.446], [1.923, 1.11, -5.104], [0.0, 4.442, -5.104], [5.77, 1.11, -5.104], [3.846, 4.442, -5.104], [3.846, 2.221, -4.318], [1.923, 5.552, -4.318], [0.0, 2.221, -4.318], [-1.923, 5.552, -4.318], [3.846, 2.221, -1.963], [1.923, 5.552, -1.963], [0.0, 2.221, -1.963], [-1.923, 5.552, -1.963], [-1.923, 3.331, -1.178], [-3.846, 6.662, -1.178], [1.923, 3.331, -1.178], [0.0, 6.662, -1.178], [-1.923, 3.331, 1.178], [-3.846, 6.662, 1.178], [1.923, 3.331, 1.178], [0.0, 6.662, 1.178], [0.0, 4.442, 1.963], [1.923, 1.11, 1.963], [3.846, 4.442, 1.963], [5.77, 1.11, 1.963], [0.0, 4.442, 4.318], [1.923, 1.11, 4.318], [3.846, 4.442, 4.318], [5.77, 1.11, 4.318], [1.923, 5.552, 5.104], [3.846, 2.221, 5.104], [-1.923, 5.552, 5.104], [0.0, 2.221, 5.104], [-1.923, 5.551, 7.448], [1.918, 5.557, 7.468], [0.002, 2.234, 7.466], [3.844, 2.23, 7.466], [-3.84, 6.669, 8.217], [-0.016, 6.671, 8.247], [5.764, 3.342, 8.257], [1.926, 3.341, 8.274], [3.856, 6.668, 10.553], [-0.054, 6.678, 10.609], [5.759, 3.324, 10.637], [1.924, 3.36, 10.652], [5.764, 1.05, 11.364], [3.855, 4.499, 11.476], [1.873, 1.132, 11.488], [-0.018, 4.467, 11.472], [-1.225, 2.342, 13.414], [2.738, 4.618, 13.584], [2.563, 0.26, 13.581], [5.276, 0.24, 13.612], [1.32, 2.138, 13.612], [4.981, 4.487, 13.614], [0.155, 4.78, 13.99], [3.757, 2.361, 14.41], [0.113, 0.021, 14.482], [1.926, 3.493, 15.417], [3.896, 0.152, 15.424], [-1.824, 5.662, 15.417], [1.974, 5.697, 15.442], [-1.877, 3.457, 15.463], [0.04, 2.355, 15.474], [5.812, 1.24, 15.538], [1.953, 1.219, 15.537], [3.879, 4.539, 15.543], [0.027, 0.201, 16.922], [3.94, 2.361, 16.888], [0.032, 4.578, 16.656], [2.562, 4.567, 17.254], [2.63, 0.092, 17.244], [-1.226, 2.375, 17.241], [1.328, 2.355, 17.672], [-2.511, 4.572, 17.669], [5.156, 0.11, 17.697], [-0.603, 1.231, 18.975], [3.246, 3.459, 18.971], [-0.611, 5.675, 18.986], [3.241, 5.685, 18.975], [3.262, 1.24, 18.961], [-0.603, 3.459, 18.981], [1.323, 0.123, 18.971], [5.164, 2.342, 18.967], [1.332, 4.555, 19.003], [1.332, 2.406, 20.393], [-2.487, 4.6, 20.397], [5.199, 0.176, 20.354], [0.033, 0.114, 20.723], [3.886, 2.34, 20.717], [0.031, 4.553, 20.71], [2.6, 4.57, 21.207], [2.611, 0.128, 21.145], [-1.237, 2.353, 21.125]]}}], "notes_on_the_results": {"notes": ["the search could add or remove atoms at the chemical potentials given, as if from a reservoir, and the interface energy includes what that gained; had the two crystals been their only source, with pure elements left over, the same cells would give 0.86 J/m², or less if those elements reacted in turn"]}, "run_times": ["structure search with the learned potential PET-MAD (127 atoms): 930 s on 16 vCPUs (AMD EPYC).", "r²SCAN relaxation in our DFT code (127 atoms): 50 s on 16 vCPUs (AMD EPYC).", "r²SCAN single point in our DFT code (127 atoms): 585 s on 16 vCPUs (Intel Xeon)."]}